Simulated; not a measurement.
{"property": "binding of a point defect to a dislocation", "host": "Si", "host_structure": "diamond-cubic", "dislocation": "Frank partial of interstitial type", "burgers_vector": "1/3⟨111⟩, 3.14 Å long", "line": "⟨110⟩", "fault_plane": "{111}", "form": "5/7 ring, with every atom fourfold (rings as seen along the line)", "defect": "Si vacancy", "series": ["Substitutes for Si, and its vacancy, at the Frank partial of interstitial type in Si, by defect", "Si vacancy at the dislocations of Si, by dislocation", "A vacancy at the Frank partial of interstitial type in diamond-cubic elements, by host"], "definition": "The defect's energy in the perfect crystal less that at its best place found at the core, each over the same cell without it, so that a positive value means attraction. The defect is defined by the atoms added and removed, and may take any shape. The main value has the Fermi level at the middle of each method's own gap, and on each side the charge that HSE06 makes stable there, among those found. The cores' own bands keep their filling.", "cell": "A periodic cell of 624 atoms, 15.4 Å long along the line, has two straight dislocations of opposite sign, joined by a ribbon of extrinsic stacking fault. Each lies 19 Å from the nearest other, and the cell was strained to cancel its mean stress, except along the line. One dislocation takes the defect.", "method": "Plane-wave PAW DFT in our DFT code, at 0 K, with no vibrations or spin–orbit coupling. Every run has a cutoff of 330 eV (the middle of its fade, and below the program's default for many elements) and Gaussian smearing of 0.01 eV. r²SCAN relaxed the structures, at its own lattice. The values in HSE06 and a dielectric-dependent r²SCAN hybrid (8.5% exact exchange, which is 1/ε∞ in r²SCAN) are single points on those. Each supercell's energy follows our DFT code's search for lower electronic states, magnetic ones included. The reference is a perfect supercell of 576 atoms with the same length along the line. Forces are under 0.02 eV/Å, at the k-point (¼, ¼, ¼). Charged cells have Kumagai and Oba's correction, with r²SCAN's static permittivity (a mean of 11.7), and the two cells are aligned by the potential at the atoms farthest from the cores. A charge counts only where our own test finds its carriers bound to the defect, and not spread through the cell or along a core. A carrier that only a hybrid's own relaxation would trap is missed.", "search": "At the core the learned potential PET-MAD made 66 relaxations, from unlike sites and from random leaps. At each charge of the main search another learned potential relaxed 46 starts. DFT relaxed 20 structures: the lowest of those and some sites picked for their strain or bonding, and at other charges its own lowest. The perfect crystal was searched likewise, with 15 in DFT.", "known_errors": "This kind of calculation missed its small check against measurements. In Si, r²SCAN binds neutral O 44% and neutral B 90% more strongly than measured, and neutral Au 53% more weakly, though measurements average over sites. A weaker check of sites, mostly against images of nitride alloys, passed with 9 of 10: in eight cases in GaN, AlN and diamond (four from one experiment) r²SCAN puts the solute on the observed side of the core, as its size alone would, and in GaN it picks the dislocation that gathers more Al, but not the one that gathers more Mg. Binding energies in other hosts, and the charge levels, are unchecked. In 15 repeats, a cell with 1.8 times the atoms changed r²SCAN's binding by 0.025 eV (3%) on average, and by up to 0.08 eV (20%) for a charged dopant in GaAs. In 5, a longer line changed it by 0.016 eV (1%) on average. In 29 random cases, two searches from different seeds, one twice as wide and neither with exchanges of atoms, gave main values within 0.05 eV in 25. For a vacancy and an interstitial in SiC they differed by 0.6 and 0.7 eV (19 and 66%). In 6 cases the energy at some charge differed by over 0.1 eV, so the other charges and the levels are less sure. On 67 bindings in 14 semiconductors, r²SCAN in VASP differed by 0.024 eV (2%) on average, and at most by 0.18 eV (43%), for Cu in InP. That leaves out five in which VASP ended in another spin state, and those in which it gave no value. In 58 tests of r²SCAN, PBEsol and RPBE on small cells, these settings gave forces within 0.5% of those at 600 eV with the default cores.", "charge": {"at_the_core": 0, "in_the_perfect_crystal": 0}, "binding_energy_eV": {"r²SCAN": 2.67, "HSE06": 2.7, "dielectric-dependent r²SCAN hybrid": 2.76}, "agreement": "All find attraction. They span 0.09 eV, or 3% of their mean size.", "by_charge": {"+2": {"r²SCAN at the core": "3 Si at 1.55–2.25 Å from the defect's middle, 0.0 μB, but not stable while the clean core is neutral, so the core itself may hold these carriers", "r²SCAN in the perfect crystal": "4 Si at 2.33–2.39 Å from the defect's middle, 0.0 μB, and metastable, as freeing carriers to a band gains 0.08 eV"}, "+1": {"r²SCAN at the core": "3 Si at 1.56–2.23 Å from the defect's middle, 1.0 μB", "r²SCAN in the perfect crystal": "4 Si at 2.23–2.38 Å from the defect's middle, 1.0 μB", "binding_eV": {"r²SCAN": 2.83, "HSE06": 2.94}}, "0": {"r²SCAN at the core": "3 Si at 1.57–2.21 Å from the defect's middle, 0.0 μB", "r²SCAN in the perfect crystal": "4 Si at 2.08–2.09 Å from the defect's middle, 0.0 μB", "binding_eV": {"r²SCAN": 2.67, "HSE06": 2.7}}, "−1": {"r²SCAN at the core": "4 Si at 1.54–2.46 Å from the defect's middle, 1.0 μB, but not stable while the clean core is neutral, so the core itself may hold these carriers", "r²SCAN in the perfect crystal": "4 Si at 1.97–2.15 Å from the defect's middle, 1.0 μB"}, "−2": {"r²SCAN at the core": "4 Si at 2.18–2.39 Å from the defect's middle, 0.0 μB, but not stable while the clean core is neutral, so the core itself may hold these carriers", "r²SCAN in the perfect crystal": "a central Si with 6 Si at 2.64–2.66 Å, 0.0 μB"}}, "charge_levels": {"about": "Transitions between the charges that count, in eV above the perfect crystal's valence edge, so with no shallow, hydrogen-like ones. HSE06 has only the charges that r²SCAN makes stable, or nearly so, in or near its gap, at the core or in the crystal. The core's are given only within the window in which the clean core stays neutral, as judged by the clean array's bands and by opening a bond to trap two carriers.", "r²SCAN": {"crystal's_gap": 0.77, "in_the_perfect_crystal": {"+1/0": 0.03, "0/−1": 0.56, "−1/−2": 0.71}, "window": [0.16, 0.42], "at_the_core": {"+1/0": 0.19}, "binding_eV_with_the_Fermi_level_at_the_window's_ends": [2.7, 2.67]}, "HSE06": {"crystal's_gap": 1.15, "in_the_perfect_crystal": {"+2/+1": 0.07, "+1/0": 0.12, "0/−1": 0.79, "−1/−2": 0.94}, "window": [0.19, 0.8], "at_the_core": {"+1/0": 0.36}, "binding_eV_with_the_Fermi_level_at_the_window's_ends": [2.87, 2.71]}}, "by_place": {"about": "r²SCAN's binding at each unlike place that it relaxed, with the charge 0 there and in the perfect crystal. A vacancy that hopped has no volume here.", "columns": ["x from the core's middle (Å)", "y", "the clean site's volume (% over the crystal's)", "nearest atoms", "binding (eV)"], "rows": [[0.7, 0.9, null, "3 Si at 1.57–2.21 Å from the defect's middle", 2.67], [0.7, 0.9, -3.9, "3 Si at 1.56–2.21 Å from the defect's middle", 2.67], [3.0, 0.7, null, "4 Si at 1.80–2.03 Å from the defect's middle", 2.49], [3.0, 0.7, null, "4 Si at 1.80–2.03 Å from the defect's middle", 2.49], [0.2, -0.4, -2.9, "4 Si at 2.08–2.35 Å from the defect's middle", 2.16], [8.1, 7.8, null, "4 Si at 2.01–2.09 Å from the defect's middle", 0.29, "between the dislocations"]]}, "structures_in_r²SCAN": {"about": "Of the main states. Atoms are given in Å from the middle of the defect, with z along the line, and at the core y normal to {111}. The crystal's nearest neighbours are 2.36 Å apart.", "clean_core": {"period_ang": 3.85, "in_7.70_ang_of_line": {"rings_of_3_4_5_or_7_atoms": {"5": 4, "7": 6}, "atoms_without_their_four_usual_neighbours": {}}, "shortest_and_longest_bonds_ang": {"Si–Si": [2.26, 2.54]}, "least_and_greatest_bond_angle_deg": [86, 133]}, "at_the_core": {"ang_from_the_core's_middle": 1.2, "side": "the extra half-plane's (compressed)", "nearest_atoms": "3 Si at 1.57–2.21 Å from the defect's middle", "moment_added_to_the_cell_muB": 0.0, "atoms": ["Si 1.51 0.09 0.41", "Si -0.31 -1.11 1.71", "Si 0.07 2.17 0.40", "Si -0.72 -1.41 -2.17", "Si 2.15 -2.27 0.26", "Si -2.40 -1.93 0.80", "Si -1.31 2.66 -1.46", "Si 2.90 0.56 -1.54", "Si 1.03 -2.90 -1.68", "Si 3.11 0.61 2.08", "Si -1.33 2.75 2.26", "Si 0.01 0.05 3.83", "Si 1.09 -2.94 2.21", "Si -3.56 -1.05 -1.17", "Si -0.12 0.00 -3.89", "Si -3.46 1.45 -1.38", "Si 1.97 3.56 0.40", "Si -0.22 2.30 -3.51", "Si 2.16 -0.17 -3.62"]}, "in_the_perfect_crystal": {"nearest_atoms": "4 Si at 2.08–2.09 Å from the defect's middle", "moment_added_to_the_cell_muB": 0.0, "relaxation_volume_from_the_cell's_pressure_ang3": -21.2, "atoms": ["Si -1.02 0.41 1.77", "Si -0.14 -2.06 0.26", "Si 1.90 0.82 -0.27", "Si -0.73 0.82 -1.78", "Si -1.05 2.90 1.81", "Si 3.12 0.02 1.75", "Si -3.08 0.02 -1.81", "Si 1.02 -2.95 -1.75", "Si 2.21 3.15 -0.08", "Si -2.23 -3.13 0.07", "Si -0.02 -0.06 3.85", "Si -3.32 -0.06 1.95", "Si -1.05 3.15 -1.95", "Si 0.05 0.04 -3.85", "Si 1.07 -3.13 1.98", "Si 3.31 0.04 -1.98"]}}, "run_times": ["r²SCAN relaxation of the host alone in the dipole's cell, with a search for lower electronic states, in our DFT code (624 atoms): 403 s on 32 vCPUs (AMD EPYC).", "a search of a defect's sites and shapes, with the learned potential PET-MAD, 2 runs (576 to 624 atoms): 171 to 386 s each on 16 vCPUs (AMD EPYC, Intel Xeon).", "r²SCAN relaxation of the defect in the dipole's cell, with a search for lower electronic states, in our DFT code, 20 runs (623 atoms): 552 to 5,939 s each on 32 vCPUs (AMD EPYC, Intel Xeon).", "relaxations with a learned potential, and not DFT, 10 runs (575 to 623 atoms): 5 to 21 s each on one shared H100.", "HSE06 single point of the defect in the dipole's cell, with a search for lower electronic states, in our DFT code, 3 runs (623 atoms): 52 to 60 s each on one H200.", "HSE06 single point of the host alone in the dipole's cell, with a search for lower electronic states, in our DFT code (624 atoms): 51 s on one H200.", "HSE06 single point of the defect in the dipole's cell, with a search for lower electronic states, in our DFT code, 2 runs (623 atoms): 66 to 71 s each on one H100.", "r²SCAN relaxation of carriers that the clean core traps, in the dipole's cell, with a search for lower electronic states, in our DFT code, 2 runs (624 atoms): 420 to 443 s each on 32 vCPUs (AMD EPYC).", "dielectric-dependent r²SCAN hybrid single point of the defect in the dipole's cell, with a search for lower electronic states, in our DFT code (623 atoms): 80 s on one H200.", "dielectric-dependent r²SCAN hybrid single point of the host alone in the dipole's cell, with a search for lower electronic states, in our DFT code (624 atoms): 70 s on one H100.", "r²SCAN relaxation of the host alone in the perfect supercell, with a search for lower electronic states, in our DFT code (576 atoms): 321 s on 32 vCPUs (AMD EPYC).", "r²SCAN relaxation of the defect in the perfect supercell, with a search for lower electronic states, in our DFT code, 11 runs (575 atoms): 535 to 1,162 s each on 32 vCPUs (AMD EPYC).", "r²SCAN relaxation of the defect in the perfect supercell, with a search for lower electronic states, in our DFT code, 4 runs (575 atoms): 35 to 52 s each on one H100.", "HSE06 single point of the defect in the perfect supercell, with a search for lower electronic states, in our DFT code, 2 runs (575 atoms): 50 to 51 s each on one H100.", "HSE06 single point of the host alone in the perfect supercell, with a search for lower electronic states, in our DFT code (576 atoms): 47 s on one H100.", "HSE06 single point of the defect in the perfect supercell, with a search for lower electronic states, in our DFT code, 3 runs (575 atoms): 43 to 54 s each on one H200.", "dielectric-dependent r²SCAN hybrid single point of the defect in the perfect supercell, with a search for lower electronic states, in our DFT code (575 atoms): 54 s on one H200.", "dielectric-dependent r²SCAN hybrid single point of the host alone in the perfect supercell, with a search for lower electronic states, in our DFT code (576 atoms): 56 s on one H200."]}